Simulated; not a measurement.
{"formula": "Tb3CuSiSe7", "space_group": "P6_3", "property": "point defect", "of": {"defect": "N on Se's site", "site": ["Se", "6c", 0.1017, 0.5794, 0.7425]}, "method": {"name": "HSE06 supercell at one k-point, with the atoms held where r²SCAN left them after a search in PBEsol, and corrected for its size", "program": "VASP 6.6.1, with our DFT code for the band gap and the permittivities, and pydefect 0.10.1 for the correction", "known_error": "Only two deep acceptors' levels were checked, which were 0.06 and 0.13 eV deeper than measured; it binds localised holes less deeply than our study in r²SCAN, by up to 2 eV in the widest gaps."}, "notes": ["Charges from +1 to −1 were calculated, in a supercell of 48 atoms whose images lie 10.3 Å apart. There, at one mean-value k-point, away from Γ, VASP relaxed twelve defect structures with PBEsol, and then, with r²SCAN, the best at each charge that the defect held. A relaxation stops, often at its first step in the second functional, once it is predicted to gain under 4 meV more in the first or 8 meV in the second, and that gain is counted. One that runs out of steps may have up to 50 meV left. The size correction (after Kumagai and Oba) uses a static permittivity of 15.8 to 17.4 by axis. Of three sites it is on the one that is lowest at a charge of −1, by 0.12 and 0.82 eV in PBEsol. Its other charges were started only there, and on another site its levels may differ.", "Only the nearest neighbours are listed, so longer bonds may be left out.", "The remaining notes are on the crystal's structure and ground state.", "Tb is calculated as trivalent, with its 4f electrons held in the core, so their moment and levels are left out. Its PAW file is pslibrary's, regenerated with an added f projector that was set by agreement with VASP.", "r²SCAN puts Cu's and Ag's filled d levels too high, so such a compound's gap is typically 0.6 to 1.1 eV too narrow, and can close."], "caution": "Some of these results are doubtful; see the notes after them.", "values": {"host_band_gap_eV": 2.35, "stable_charges": null, "transition_levels": [{"charges": "+1/-1", "above_valence_band_eV": null, "below_conduction_band_eV": null}]}, "structure": {"cell": {"a": 10.329, "c": 6.017}, "sites": [["Tb", "6c", 0.1328, 0.3562, 0], ["Cu", "2a", 0, 0, 0.452], ["Si", "2b", "1/3", "2/3", 0.5903], ["Se", "2b", "1/3", "2/3", 0.2162], ["Se", "6c", 0.0985, 0.2595, 0.468], ["Se", "6c", 0.1017, 0.5794, 0.7425]], "relaxed_in": "r²SCAN", "starting_structure": "a calculated one from the Materials Project"}, "ground_state": {"method": "r²SCAN", "program": "our DFT code", "energy_above_hull_meV_per_atom": 0, "magnetic_order_without_4f_moments": "none"}, "notes_on_the_results": {"notes": ["VASP then ran HSE06 on three of the defect's structures and on the perfect cell, with the atoms held. Those are the states that were stable in r²SCAN or might become so, and the hybrid hasn't tested any other charge. The valence-band top is the perfect cell's highest level, moved by r²SCAN's step from its k-point to the true top, and the gap of 2.4 eV is HSE06's by our DFT code. The 4f electrons of Tb are held in the core, so any band edge, level or trapping that they would bring is left out.", "As the Fermi level rises through the gap, the defect's charge seems to go from +1 to −1. (+1/−1) isn't settled: at a charge of 0, the study in r²SCAN, with self-interaction taken out, traps its hole, and the hybrid binds it less than that study does, and by under 0.6 eV if at all, on a structure from that study. Whatever that state's energy, the charges +1 and −1 cross 0.21 eV above the valence-band top and 2.14 eV below the conduction-band bottom, so the acceptor level is at least that deep. The charge of +1 may not be stable at all, since the state at a charge of 0 may lie lower.", "Counting from the valence-band top, the study from r²SCAN's energies, in the same gap, has (0/−1) at 0.35 eV. That study's energy at a charge of 0 isn't plain r²SCAN's, whose self-interaction tends to spread a carrier. The trapped hole's energy is taken from its orbital, as calculated in the same structure without that carrier.", "At a charge of −1, it has 1 Si at 1.71 Å and 3 Tb at 2.19 to 3.12 Å, where Se had 1 Si at 2.28 Å and 3 Tb at 2.93 to 3.17 Å, and lies 0.3 Å off the site, and one Tb atom has moved 1.3 Å towards the defect's site. At a charge of +1, it has 1 Si at 1.77 Å, 1 Se at 2.00 Å and 2 Tb at 2.52 to 2.57 Å, where Se had 1 Si at 2.28 Å and 3 Tb at 2.93 to 3.17 Å (of which 1 Tb is now 4.45 Å away), and lies 1.4 Å off the site.", "With self-interaction taken out, the study in r²SCAN traps a hole 0.35 eV from the valence-band top, at a charge of 0. Methods can differ by half an eV or more on such a carrier, even on one structure.", "These further numbers aren't settled. A state at a charge of 0 isn't counted, since a carrier is bound less than in r²SCAN with its self-interaction taken out. If it is counted, then by HSE06's own states, at +1, 0 and −1, the metastable (0/−1) lies 0.20 eV above the valence-band top. The energy of so spread a hole depends on the cell. At its one k-point, the perfect crystal's highest filled level lies 0.16 eV below the valence-band top, and the hole gains up to 0.12 eV by exchange with itself.", "No starting structure put a second hole into the first one's distortion, so a state with two may lie lower than any here, which would deepen its level or add one."]}, "run_times": {"this_property": ["Our DFT code, r²SCAN single point (24 atoms, 36 k-points): 37 s on 4 vCPUs (Intel Xeon).", "Our DFT code, HSE06 single point with band energies (24 atoms, 36 k-points, bands at 2 k-points): 7.5 min on 32 vCPUs (Intel Xeon).", "Our DFT code, r²SCAN single point with band energies (24 atoms, 45 k-points, bands at 4 k-points): 41 s on 4 vCPUs (Intel Xeon).", "Our DFT code, r²SCAN DFPT Γ-point phonons, permittivity and Born charges with their ground state (24 atoms, 45 k-points, 288-point k-mesh for the field's response in a reduced basis): 69 min on 16 vCPUs (AMD EPYC).", "pydefect, finite-size charge corrections, 24 runs: 2 to 4 s each on 4 vCPUs (AMD EPYC), summing to 67 s.", "Its runs, timed or not, include those on the perfect crystal, and the semilocal search for the defect's structures."]}}